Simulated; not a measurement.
{"step": "CH3C* → CH3* + C*", "face": "MnP-type RhSi(011)", "about": "Part of a network of reactions for the thermal atomic layer deposition of RhSi on itself. The slab was cut from the crystal at rev-vdW-DF2's lattice (a = 5.570, b = 3.107, c = 6.393 Å), and is 7.0 Å thick, with its lowest 50% of atoms held and Si outermost. In rev-vdW-DF2 it had the lowest surface energy of 38 endings of 9 low-index faces that aren't polar, each in its smallest cell, at chemical potentials midway between those of the film's equilibria with its two neighbouring solids. In rev-vdW-DF2's tests of this slab with Cl, CO and an adatom, a finer k-mesh than the energies' moved an energy of adsorption by up to 0.02 eV (1.2%), and more held layers by 0.05 eV (3.8%), where the percentages are of those energies' mean size. The film is taken to be this form of the crystal, though it may grow in another, or be amorphous.", "method": "Plane-wave PAW DFT in our DFT code. rev-vdW-DF2 made the structures and vibrations, from starts that learned potentials proposed, and r²SCAN+rVV10, optB88-vdW and RPBE are single points on those structures. optB88-vdW is close kin to rev-vdW-DF2, so their agreement shows little, and RPBE has no dispersion, so it binds large fragments too weakly. A star marks what is adsorbed. Each fragment is alone in its cell on a clean face, where a film that grows is crowded and rough. Energies are electronic, with no zero-point energy unless they say so. The slab is Rh48Si48, with its lowest 48 atoms held, in a cell of 1.58 nm² by 22.5 Å, with a dipole correction. Its k-mesh is 2×2 shifted for structures and 2×2 shifted for energies, which are extrapolated from a Gaussian smearing of 0.2 eV. Each energy had a search for lower electronic states. rev-vdW-DF2's also tested for a magnet, and the other methods have spin only where it found one. Wavenumbers are with the slab held still, so by the reduced mass the stretch of a bond to one of its atoms is too low, by up to about half where that atom is much the lighter. Reactants and products are each at their lowest found, and apart, from runs that aren't among those timed here. Atoms count as bonded within 1.22 times the sum of their covalent radii plus 0.1 Å, and hollows of different stacking aren't told apart.", "search": "The learned potential PET-MAD began 18 scans and 40 guesses with the bonds half made, and refined the lowest, which it also tried at 24 other places. Another learned potential climbed from 32 copies of the lowest tops. DFT tried 2 of the lowest paths, and a lower one may exist. Moves between sites and conformers are taken to be faster than the step. One calculator jumped between all these structures, which is the likely cause of any warning on its trajectory's energy.", "known_errors": ["Against 15 barriers of small molecules on Ru, Rh, Ir and NiAl, derived from measurements (three are those of functionals that match molecular beams, one of them RPBE), the mean absolute error was 0.41 eV (46% of the mean size) in rev-vdW-DF2, 0.50 (55%) in r²SCAN+rVV10, 0.35 (39%) in optB88-vdW and 0.16 (18%) in RPBE. On average rev-vdW-DF2 put the 7 from the gas 0.56 eV (77%) too low, the 5 splittings on the surface 0.29 eV (31%) too low and the 3 recombinations 0.28 eV (22%) too high. In rev-vdW-DF2, 29 differences between them of over 0.2 eV (0.87 on average) were 58% off, and 86% had the right sign. So rev-vdW-DF2 missed our pass mark (0.2 eV and 25%, with differences under 50% off and 85% right in sign). RPBE met it. Trends between faces are barely tested. No measured case had a halogen, a precursor or a large ligand, or was on Mo or a silicide.", "A random 162 steps were searched again on PET-MAD alone, about three times as hard and from another seed. In rev-vdW-DF2 its top was over 0.1 eV lower (about 14% of a typical barrier) in 24, and that much higher in 11. Only 10 of the lower ones were converged saddles that lead to the products, and those were at most 0.5 eV lower.", "As a test of the program alone, VASP made r²SCAN+rVV10 single points on the same structures for 1099 steps of smaller fragments without spin. Its barriers differed from our DFT code's by a mean 0.004 eV (0.6% of their mean size), and by at most 0.03."], "outcome": "The top is a saddle that was converged on DFT's forces, with a negative curvature along its mode. DFT relaxations from its two sides gave the structures before and after it. Those could stop at 0.05 eV/Å, so either may be a shelf and no true minimum.", "top_above_the_reactants_eV": {"rev-vdW-DF2": 1.82, "r²SCAN+rVV10": 1.85, "optB88-vdW": 1.84, "RPBE": 1.7, "range": "0.15 eV, 8% of their mean size (0.03 eV without RPBE)"}, "reaction_energy_eV": {"rev-vdW-DF2": 0.18, "r²SCAN+rVV10": 0.05, "optB88-vdW": 0.13, "RPBE": 0.01, "range": "0.17 eV, of values near zero (0.13 eV without RPBE)", "signs": "too near zero to tell"}, "rates": {"about": "By transition-state theory, at kT/h over the highest in free energy of the top and the two sides, with no tunnelling, diffusion or count of equivalent paths. Where two fragments meet, a constant is per site, and is to be multiplied by both coverages. The adsorbate's atoms vibrate harmonically on a rigid slab, with imaginary modes and those under 50 cm⁻¹ raised to that, which understates the entropy of what is loosely bound.", "°C": [200, 300, 400], "forward": {"rev-vdW-DF2_zero_point_change_to_the_top_eV": -0.08, "rev-vdW-DF2_prefactor_over_the_top_at_300_°C_per_s": "1.2e+13", "log10_rate_constant_per_s": {"rev-vdW-DF2": [-5.5, -2.2, 0.1], "r²SCAN+rVV10": [-5.8, -2.4, 0.0], "optB88-vdW": [-5.7, -2.4, 0.0], "RPBE": [-4.2, -1.1, 1.1], "range": [1.6, 1.3, 1.1], "range_without_RPBE": [0.3, 0.2, 0.1]}}, "backward": {"rev-vdW-DF2_zero_point_change_to_the_top_eV": -0.03, "rev-vdW-DF2_prefactor_over_the_top_at_300_°C_per_s": "3.0e+12", "log10_rate_constant_per_s": {"rev-vdW-DF2": [-4.7, -1.7, 0.4], "r²SCAN+rVV10": [-6.4, -3.1, -0.8], "optB88-vdW": [-5.5, -2.3, -0.1], "RPBE": [-5.2, -2.1, 0.1], "range": [1.7, 1.4, 1.2], "range_without_RPBE": [1.7, 1.4, 1.2]}}}, "in_rev-vdW-DF2": {"apart": {"CH3C*": "C to 2 Rh and 1 Si", "CH3*": "C to 1 Si", "C*": "C to 2 Rh and 2 Si"}, "along_the_path": {"before": {"eV_against_the_top_on_the_structures_mesh": -1.73, "parting_C1–C2_Å": 1.53, "bonded": "C to 2 Rh and 2 Si"}, "top": {"eV_against_the_top_on_the_structures_mesh": 0.0, "parting_C1–C2_Å": 2.08, "bonded": "C to 2 Rh and 2 Si; C to 1 Si"}, "after": {"eV_against_the_top_on_the_structures_mesh": -1.27, "parting_C1–C2_Å": 3.0, "bonded": "C to 2 Rh and 2 Si; C to 1 Si"}}, "at_the_top": {"bonds_to_the_slab_Å": {"C1–Si(s)": [1.86, 1.93], "C1–Rh(s)": [2.05, 2.12], "C2–Si(s)": [2.11]}, "own_bonds_Å": {"C2–H3": 1.1, "C2–H4": 1.1, "C2–H5": 1.09}, "bader_charge_e": -1.58, "bader_charges_e": {"C1": -1.38, "C2": -0.39, "H3": 0.06, "H4": 0.06, "H5": 0.08}, "work_function_eV": {"clean": 4.84, "with_it": 4.51}, "d_band_centre_of_the_bonded_atoms_when_clean_eV": -2.06, "largest_move_of_a_slab_atom_Å": 0.31, "wavenumbers_cm-1": "409i 98 147 324 337 374 638 712 749 1144 1348 1397 2929 3033 3055", "structure_Å": "C1 0.00 0.00 0.77; C2 -1.02 -0.92 2.33; H3 -2.06 -0.59 2.48; H4 -0.83 -1.95 2.67; H5 -0.35 -0.26 2.89; Rh(s) -0.91 0.81 -0.89; Rh(s) 1.07 -1.15 -0.66; Si(s) 1.33 1.20 0.25; Si(s) -1.16 -1.47 0.29"}}, "run_times": ["a search for a fragment's poses with the learned potential PET-MAD (101 atoms): 161 s on 16 vCPUs (AMD EPYC).", "a search for a step's saddles with the learned potential PET-MAD (101 atoms): 957 s on 16 vCPUs (AMD EPYC).", "rev-vdW-DF2 search for a saddle and its ends in our DFT code, with the learned potential PET-MAD choosing the steps (101 atoms): 942 s on 16 vCPUs (AMD EPYC).", "rev-vdW-DF2 relaxation of a slab in our DFT code (96 atoms): 34 s on 16 vCPUs (AMD EPYC).", "rev-vdW-DF2 single point on a slab in our DFT code, with a search for lower electronic states, 3 runs (96 to 101 atoms): 20 to 290 s each on 16 vCPUs (AMD EPYC).", "r²SCAN+rVV10 single point on a slab in our DFT code, with a search for lower electronic states, 2 runs (96 to 101 atoms): 98 to 257 s each on 16 vCPUs (AMD EPYC).", "optB88-vdW single point on a slab in our DFT code, with a search for lower electronic states, 2 runs (96 to 101 atoms): 34 to 49 s each on 16 vCPUs (AMD EPYC).", "RPBE single point on a slab in our DFT code, with a search for lower electronic states, 2 runs (96 to 101 atoms): 19 to 33 s each on 16 vCPUs (AMD EPYC).", "searches for saddles and their ends with a learned potential, and not DFT (101 atoms): 29 s on one shared H100.", "rev-vdW-DF2 force constants of an adsorbate by finite differences in our DFT code (101 atoms): 417 s on 16 vCPUs (AMD EPYC)."]}